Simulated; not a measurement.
{"material": "amorphous Ge₇₉Bi₂₁ oxide", "nominal_atomic_percent": {"Bi": 7.25, "Ge": 27.29, "O": 65.46}, "how_its_cells_were_made": "The learned potential PET-MAD-S 1.6 cooled 6 melts of about 100 atoms (starting temperature 3300 to 3600 K) at 74 to 80 K/ps, with its pressure corrected to DFT's, to 45% of their starting temperature, and then to 300 K in a few ps. VASP, in r²SCAN+rVV10 without spin, then relaxed each glass's atoms and volume at 0 K. Springs kept the hot anions from pairing. So fast a quench leaves more disorder than a real glass has, and the composition may really crystallise or unmix.", "cell": "Number 3 of 6. One cell's values scatter about the glass's.", "atoms_in_the_cell": {"Bi": 8, "Ge": 27, "O": 66}, "structure": {"method": "A learned potential's quench, last relaxed in r²SCAN+rVV10 by our DFT code.", "cubic_cell_side_angstrom": 11.591, "positions_angstrom": {"Bi": [[4.25, 1.14, 1.15], [6.03, 1.03, 6.02], [9.2, 4.77, 0.71], [3.84, 2.56, 9.48], [4.6, 8.47, 5.85], [9.62, 1.09, 0.12], [10.71, 0.66, 3.77], [9.83, 8.93, 9.43]], "Ge": [[11.1, 3.09, 9.36], [3.34, 6.7, 2.42], [2.59, 11.09, 4.51], [9.13, 4.31, 4.16], [4.16, 8.71, 9.63], [1.23, 2.5, 2.42], [9.34, 8.08, 1.51], [11.19, 0.25, 8.16], [11.3, 7.52, 3.87], [6.76, 9.69, 7.87], [7.55, 6.57, 7.92], [2.25, 2.49, 5.24], [6.85, 9.68, 0.51], [5.03, 4.31, 0.86], [6.11, 6.77, 10.7], [1.11, 4.54, 7.3], [6.94, 0.6, 9.83], [10.19, 6.33, 6.29], [5.54, 4.31, 7.42], [1.3, 9.46, 8.42], [0.16, 9.7, 1.89], [3.42, 5.33, 5.39], [2.23, 10.64, 11.21], [9.35, 2.39, 6.75], [7.16, 2.44, 2.79], [4.74, 9.56, 2.75], [0.61, 5.53, 1.79]], "O": [[4.44, 5.37, 2.1], [11.4, 1.61, 1.95], [6.51, 7.8, 7.28], [5.66, 9.5, 9.27], [4.84, 4.38, 9.03], [5.91, 2.97, 1.62], [4.54, 7.02, 9.9], [3.72, 10.95, 3.13], [1.96, 6.59, 1.38], [2.35, 5.65, 6.77], [10.31, 0.9, 6.77], [0.33, 1.55, 9.09], [8.47, 9.36, 7.92], [8.18, 1.73, 10.28], [9.0, 5.75, 5.15], [0.9, 10.88, 7.44], [9.82, 3.32, 8.17], [4.98, 2.68, 7.04], [8.5, 6.78, 0.77], [11.03, 5.76, 0.55], [7.65, 2.22, 6.67], [11.08, 7.66, 5.6], [6.45, 1.28, 3.84], [0.8, 8.7, 3.2], [0.75, 4.33, 9.02], [9.31, 6.73, 7.75], [3.25, 6.63, 4.21], [0.39, 5.95, 3.5], [1.66, 2.92, 6.84], [6.19, 5.23, 11.52], [9.71, 7.73, 3.18], [0.85, 2.55, 4.18], [5.76, 10.13, 6.48], [2.79, 1.79, 2.48], [3.6, 9.56, 11.05], [7.43, 10.84, 10.93], [2.95, 8.84, 8.32], [8.26, 9.46, 1.48], [10.01, 4.42, 2.66], [3.25, 3.79, 4.61], [3.85, 8.28, 1.97], [2.91, 9.74, 5.51], [6.93, 11.56, 8.21], [11.26, 4.98, 6.46], [10.53, 3.03, 11.0], [5.62, 8.86, 4.04], [7.19, 4.9, 7.53], [1.54, 10.46, 1.2], [5.38, 1.29, 10.23], [10.86, 8.64, 0.75], [6.11, 8.15, 0.18], [10.17, 11.03, 9.32], [11.56, 8.35, 8.31], [7.52, 6.79, 9.68], [1.06, 10.13, 10.04], [3.13, 0.99, 5.37], [0.97, 11.31, 4.02], [5.66, 10.45, 1.53], [9.79, 2.99, 5.13], [7.5, 3.94, 3.64], [3.92, 3.25, 0.0], [4.98, 5.42, 6.14], [10.44, 10.72, 2.36], [1.42, 4.0, 1.63], [8.53, 1.87, 1.84], [2.78, 0.69, 11.18]]}}, "density": {"method": "The volume that VASP's r²SCAN+rVV10 gave after the learned potential's quench.", "known_error": "It was 4% from the measured density (root mean square) in 45 oxide glasses and dense films.", "g_per_cm3": 5.0}, "thermal_conductivity": {"method": "Calculated by the harmonic theory of Allen and Feldman, in r²SCAN+rVV10 without spin, by our plane-wave PAW DFT code. That relaxed the cell's atoms again at its volume, to 0.003 eV/Å, and found its force constants by perturbation theory, at 500 eV and Γ. They were interpolated to 4×4×4 wavevectors, with the long-ranged forces of the Born charges. A mode's diffusivity sums its couplings to the others by the heat flux, and we gave that sum's delta function a Gaussian's standard deviation of 1 meV, which is four spacings of the lower half of the modes. The modes have Bose–Einstein statistics, and the structure is frozen at every temperature. Anharmonicity, the long free paths of sound waves, any electrons' heat and a film's interfaces are left out.", "known_error": "It usually reads low, and it failed its check on films. For about 55 bulk oxide glasses at room temperature, it gave a median 0.8 of the measured value, and 0.65 to 1.1 for eight in ten. About a quarter of those were measured as diffusivities, which we multiplied by our own heat capacities. For 19 oxide and nitride films the median was 0.8 too, but that range was 0.5 to 1.6, and it predicted the changes between one laboratory's films no better than assuming none. In–Zn and In–Ga–Zn oxides read 0.45 to 0.75, and no oxide of Hf or Zr could be checked. Other temperatures are nearly unchecked, and the cold values can be much lower still, as Si₃N₄'s was at 100 K.", "at_300_k_w_per_m_k": 0.475, "along_x_y_and_z_at_300_k_w_per_m_k": [0.468, 0.513, 0.443], "by_temperature_w_per_m_k": {"100 K": 0.297, "150 K": 0.371, "200 K": 0.418, "250 K": 0.45, "300 K": 0.475, "400 K": 0.508, "500 K": 0.527, "600 K": 0.54}}, "dielectric_response": {"method": "Perturbation theory in r²SCAN+rVV10 by our DFT code, on a shifted 2×2×2 mesh, with the ions' part from the harmonic modes at Γ. One soft mode can dominate that part in a cell.", "known_error": "These weren't themselves checked against measurements. In 356 oxide cells both constants were a median 2% above those of a method in VASP, whose static constant erred by about 25% against measured oxides. That one was 1.6 to 1.8 times too high for five of nine films with much La or Zr, and only 0.4 to 0.6 of the four highest measured constants, those of Nb₂O₅, SrTa₂O₆, LaLuO₃ and a bismuth borate.", "electronic_dielectric_constant": 3.23, "static_dielectric_constant": 9.7, "mean_born_charges_e": {"Bi": 3.7, "Ge": 3.4, "O": -1.84}}, "run_times": ["r²SCAN+rVV10 relaxation, perturbation theory with a field and Allen–Feldman sums in our DFT code (101 atoms): 853 s on 16 vCPUs (AMD EPYC)."]}